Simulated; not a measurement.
{"formula": "LiMnIrO6", "space_group": "C2", "property": "magnetic ground state among collinear orders", "method": {"name": "r²SCAN", "program": "The DFT code, and the DFT code for spin–orbit coupling, in r²SCAN's locally collinear form", "known_error": "On insulators without a U in our tests, it told rightly whether a magnet has a net moment or is an antiferromagnet in 124 of 135, missed measured ordered moments by 0.4 μB on average, and gave an order to 9 of 22 that really have none. Its competing phases and elements may have used any of our builds. Put on one zero, their energies agreed within 0.13 meV per atom in nine of ten, but about one magnetic run in fifty ended in another state."}, "notes": ["The moments are spins alone, and a site's is that within a sphere whose radius is about 0.4 of its atom's shortest bond. That holds only a third to three quarters of a 4d or 5d ion's spin.", "A label such as O3 counts that element's sites, in the structure's order.", "The values with spin–orbit coupling rest on a further run, with no atom moved and the spins started along c. All the others leave it out.", "With spin–orbit coupling a gap in r²SCAN is usually too narrow, so it needn't be nearer the real one than the gap without.", "The magnetic orders were compared without spin–orbit coupling, which is strong on Ir, and can change which is lowest."], "caution": "Some of these results are doubtful; see the notes after them.", "values": {"magnetic_order": "antiferromagnetic", "kind_of_order_is_decided_in_this_method": true, "net_moment_μB_per_formula_unit": 0.0, "site_moments_μB": {"Mn": [2.32, -2.32], "Ir": [0.64, -0.64], "O3": [0.08, -0.08], "O1": [0.08, -0.08], "O2": [0.14, -0.14]}, "with_spin_orbit": {"sizes_of_spin_moments_μB": {"Mn": 2.32, "Ir": 0.58}}, "without_it_on_the_same_k_points": {"sizes_of_spin_moments_μB": {"Mn": 2.32, "Ir": 0.65}}, "list_of_orders": [{"order": "the ground state's order (spins opposed in 2/3 of the Ir–Mn pairs at 2.85 Å and all of the Mn–Mn pairs at 4.48 Å)", "energy_meV_per_magnetic_atom": -93}, {"order": "spins opposed in 2/3 of the Ir–Mn pairs at 2.85 Å and none of the Mn–Mn pairs at 4.48 Å", "energy_meV_per_magnetic_atom": -91}, {"order": "Ir opposed to Mn (spins opposed in all of the Ir–Mn pairs at 2.85 Å and none of the Mn–Mn pairs at 4.48 Å)", "energy_meV_per_magnetic_atom": -87}, {"order": "parallel spins (0.8 μB on Ir)", "energy_meV_per_magnetic_atom": 0}]}, "structure": {"cell": {"a": 4.935, "b": 8.647, "c": 4.48, "beta": 89.75}, "sites": [["Li", "2a", 0, 0, 0], ["Mn", "2b", 0, 0.659, 0.5], ["Ir", "2b", 0, 0.3295, 0.5], ["O", "4c", 0.3197, 0.3118, 0.7241], ["O", "4c", 0.1859, 0.1742, 0.274], ["O", "4c", 0.1372, 0.496, 0.268]], "relaxed_in": "r²SCAN", "starting_structure": "a calculated one from the Open Quantum Materials Database"}, "ground_state": {"method": "r²SCAN", "program": "The DFT code, and the DFT code for spin–orbit coupling, in r²SCAN's locally collinear form", "energy_above_hull_meV_per_atom": 147}, "notes_on_the_results": {"notes": ["By their coarse meshes of k-points, the list's energies can be several meV off.", "The crystal's relaxation moved far from the starting structure.", "Spins are parallel out to 2.85 Å, and opposed in all of the Ir–Mn pairs at 2.87 Å.", "This is the lowest state found from 19 collinear starts. The list's distances and energies, per Mn or Ir atom, are from rougher runs with fewer k-points, on the structure relaxed from parallel spins. With the two compared states relaxed and with the full k-points, this state lies 109 meV per Mn or Ir atom below parallel spins. The list leaves out further states, from −81 up.", "Without a U, the gap in r²SCAN of a compound with moments on an open d shell can be several times too narrow.", "The two runs' gaps are none with the coupling and 0.13 eV without it, where one under 0.05 eV counts as none. The spins' common axis was held where it started, and another may be lower in energy.", "With spin–orbit coupling, Ir's spin density can point many ways within each atom, and r²SCAN has no unique form for that. The run with it takes the locally collinear form, which follows the spin's direction at each point. The gap and Ir's spin can depend strongly on that choice, and on the code. The projected form, which is the DFT code's default and takes only the spin along one axis, tends to give narrower gaps, and the multicollinear form wider ones. None is known to be the most accurate.", "The integral of the spin density's size, whatever its direction, is 4.23 μB per formula unit with the coupling and 4.38 without it."]}}